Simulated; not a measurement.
{"formula": "C30H30CoN4O10", "space_group": "P-1", "property": "effective masses", "method": {"name": "r²SCAN+rVV10 without spin–orbit coupling or phonons, as the bare bands' conductivity masses, averaged over each edge's carriers at 300 K", "program": "The DFT code and BoltzTraP2 26.3.1"}, "notes": ["A carrier's mass is the harmonic mean over directions.", "The distance to the next band is the least at one k-point, among the states within 0.1 eV of the edge.", "A density-of-states mass is that of one band with both spins which would hold as many carriers.", "The moments are held in their order, which a real crystal may have lost at 300 K. Another order, even of nearly the same energy, can halve or double a heavy mass.", "Values are capped at 50 mₑ. A heavier mass is only rough, and the interpolation's noise can make it far too light.", "Coordinates of k are in the reciprocal axes of the conventional cell.", "The remaining notes are on the crystal's structure and ground state.", "Without a U, the gap in r²SCAN+rVV10 of a compound with moments on an open d shell can be several times too narrow.", "r²SCAN+rVV10 can choose the wrong magnetic order, or give one to a crystal that really has none."], "caution": "Some of these results are doubtful; see the notes after them.", "values": {"electron_mass_mₑ": 4.7, "electron_masses_by_direction_mₑ": {"at 9° from the normal to the ac plane": 2.2, "at 13° from c": 8.8, "at 17° from the normal to the bc plane": 16}, "electron_density_of_states_mass_mₑ": 3.6, "effective_density_of_conduction_states_at_300_K_per_cm3": 1.7e+20, "conduction_bottom_at": "zone-boundary point k = (0, 0.5, 0)", "distance_to_the_next_conduction_band_of_its_spin_eV": 0.1, "distance_to_the_conduction_bottom_of_the_other_spin_eV": 0.19, "hole_mass_mₑ": "over 50", "hole_masses_by_direction_mₑ": {"at 9° from b": "over 50", "at 9° from c": "over 50", "at 9° from the normal to the bc plane": "over 50"}, "hole_density_of_states_mass_mₑ": 15, "effective_density_of_valence_states_at_300_K_per_cm3": 1.4e+21, "valence_top_at": "zone-boundary point k = (0.5, 0, 0.5)", "distance_to_the_next_valence_band_of_its_spin_eV": 0.05, "distance_to_the_valence_top_of_the_other_spin_eV": 0.3}, "structure": {"cell": {"a": 8.076, "b": 9.095, "c": 9.536, "alpha": 85.56, "beta": 81.01, "gamma": 85.16}, "sites": [["N", "2i", 0.2318, 0.1496, 0.7723], ["N", "2i", 0.2309, 0.5315, 0.01], ["H", "2i", 0.0155, 0.6492, 0.4614], ["H", "2i", 0.1273, 0.121, 0.4481], ["H", "2i", 0.1728, 0.4742, 0.6166], ["H", "2i", 0.1543, 0.8814, 0.3468], ["H", "2i", 0.1709, 0.6293, 0.0458], ["H", "2i", 0.2774, 0.4118, 0.8311], ["H", "2i", 0.2625, 0.5914, 0.2665], ["H", "2i", 0.2867, 0.8561, 0.1801], ["H", "2i", 0.3265, 0.9955, 0.2884], ["H", "2i", 0.284, 0.8292, 0.6272], ["H", "2i", 0.4425, 0.9523, 0.611], ["H", "2i", 0.3998, 0.2644, 0.9571], ["H", "2i", 0.4127, 0.4338, 0.4362], ["H", "2i", 0.4497, 0.8878, 0.874], ["H", "2i", 0.4622, 0.8066, 0.4945], ["Co", "1a", 0, 0, 0], ["C", "2i", 0.0249, 0.6738, 0.5689], ["C", "2i", 0.0476, 0.159, 0.243], ["C", "2i", 0.0446, 0.7462, 0.8482], ["C", "2i", 0.057, 0.1937, 0.3793], ["C", "2i", 0.1118, 0.5778, 0.6539], ["C", "2i", 0.1225, 0.6112, 0.7947], ["C", "2i", 0.215, 0.5106, 0.8782], ["C", "2i", 0.2289, 0.9362, 0.2554], ["C", "2i", 0.3209, 0.439, 0.1011], ["C", "2i", 0.3269, 0.4866, 0.2356], ["C", "2i", 0.4023, 0.3038, 0.0611], ["C", "2i", 0.4115, 0.3977, 0.3306], ["C", "2i", 0.42, 0.8367, 0.6035], ["C", "2i", 0.4869, 0.2173, 0.1568], ["C", "2i", 0.4918, 0.2613, 0.2935], ["O", "2i", 0.0548, 0.7835, 0.9752], ["O", "2i", 0.1064, 0.1983, 0.7192], ["O", "2i", 0.123, 0.0362, 0.1791], ["O", "2i", 0.2211, 0.0431, 0.869], ["O", "2i", 0.3713, 0.2014, 0.7356]], "relaxed_in": "r²SCAN+rVV10", "starting_structure": "a measured one from the Crystallography Open Database"}, "ground_state": {"method": "r²SCAN+rVV10", "program": "dft", "energy_above_hull_meV_per_atom": 310, "magnetic_order": "ferromagnetic", "kind_of_order_is_decided_in_this_method": false}, "notes_on_the_results": {"notes": ["The valence band comes within 0.02 eV of its top at the zone-boundary point k = (0, 0.5, 0) too.", "Holes, whose edge lies at the zone-boundary point k = (0.5, 0, 0.5): 990 mₑ at 9° from b, 1700 at 9° from c and 7700 at 9° from the normal to the bc plane, with a harmonic mean of 1700. Their band comes within 0.02 eV of that edge at the zone-boundary point k = (0, 0.5, 0), where the gap counts as direct. Their density-of-states mass, that of one band with both spins which would hold as many carriers as all their valleys do, is 14.6 mₑ. At the edge's own wavevector, the next band of its spin lies 0.06 eV lower. Among the states within 0.1 eV of the edge, that vertical distance falls to about 0.05 eV. The other spin's edge lies about 0.30 eV lower.", "HSE06 puts the valence top at zone-boundary point k = (0, 0.5, 0.5), so the holes' masses may differ from these.", "The gap of these bands, 1.36 eV, is well under HSE06's, 2.68, but HSE06 can overstate the gaps of such compounds, so either may be the nearer.", "The remaining notes are on the crystal's structure and ground state.", "Its volume ends 6% smaller than in the measured structure from which it began. The calculation leaves out thermal and zero-point expansion.", "The magnetic order is undecided, since the lowest states are too close to rank with confidence. The spins lie 8.1 Å or more apart and hardly couple, so they would be paramagnetic at all but the lowest temperatures."], "on_the_method": {"known_error": "We have no test on magnets or on crystals of molecules or on bands as narrow as its electrons' and holes', whose masses depend strongly on the functional, and whose real carriers often hop as small polarons."}}, "run_times": {"this_property": ["r²SCAN+rVV10 single point with band energies, 6 runs (75 atoms, 64 k-points, spin-polarised): from 2.8 min (bands at 42 k-points) to 7.4 min (bands at 320 k-points) on 16 vCPUs (Intel Xeon), summing to 31 min.", "BoltzTraP2, band interpolation and Boltzmann transport (75 atoms, 7 bands, 564 irreducible k-points): 5 s on 4 vCPUs (AMD EPYC).", "Together these used 8.2 vCPU-hours."]}}